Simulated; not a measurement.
{"formula": "Ca2Pd6As2P3", "space_group": "I4/mmm", "property": "optical response and colour of a metal", "method": {"name": "r²SCAN", "program": "dft", "known_error": "In our tests on 21 metals, its reflectance near 633 nm missed the measured one by 4 percentage points in the median, but by 19 to 28 in copper, TiN and AuAl₂, and in an earlier test by 38 in VN."}, "notes": ["The spectrum is that of independent particles, without local fields or spin–orbit coupling. The free electrons' damping isn't calculated, but taken as 0.1 eV. The transitions between bands are smeared by 0.1 eV, and their lifetimes, which would smooth peaks and dips, are left out.", "A reflectance is a flat surface's at normal incidence, and the colour is that of its mirror reflection in daylight. They and ε are means over polarisations. The film is free-standing and has that mean ε, and the sunlight is AM1.5G. The sphere is far smaller than the wavelength, and a value for a range is a mean over photon energy.", "The lowest plasmon is taken as the first energy at which ε₁ rises through zero with an ε₂ under 2, or under 5 if that zero is sharp. The strongest peak of energy loss can lie far higher. Over 8 eV ε₁ often grazes zero, so the plasmon can be many eV wide, and another zero could have counted. Its energy hasn't been tested against measurement."], "values": {"unscreened_plasma_energy_of_free_electrons_eV": 4.43, "least_unscreened_plasma_energy_over_polarisations_eV": 3.95, "polarisation_of_plasmon_and_onset": "across c", "lowest_plasmon_eV": 17.05, "interband_onset_eV": null, "reflectance_percent": {"450 nm": 38, "550 nm": 44, "633 nm": 44, "650 nm": 44}, "permittivity_at_633_nm": {"ε1": 0.1, "ε2": 12}, "interband_ε2": {"0.5 eV": 49, "0.75 eV": 30, "1 eV": 20, "1.25 eV": 15, "1.5 eV": 14, "2 eV": 11, "3 eV": 7.1, "5 eV": 6.2}, "colour_CIELAB": {"L*": 72, "a*": -3, "b*": 5, "C*": 5}, "sunlight_absorbed_by_an_opaque_piece_percent": 47, "daylight_through_a_10_nm_film_percent": 36, "width_of_hyperbolic_range_eV": 0.0, "absorption_of_a_small_sphere_in_water_um2_per_um3": {"400 to 700 nm": 21, "700 to 1350 nm": 9.4}, "mean_interband_ε2_from_800_to_2500_nm": 24}, "structure": {"cell": {"a": 4.157, "c": 25.778}, "sites": [["Ca", "4e", 0, 0, 0.1553], ["Pd", "4d", 0, 0.5, 0.25], ["Pd", "8g", 0, 0.5, 0.0534], ["As", "4e", 0, 0, 0.3904], ["P", "2a", 0, 0, 0], ["P", "4e", 0, 0, 0.301]], "relaxed_in": "r²SCAN", "starting_structure": "a calculated one, made by putting other elements into a structure from the Materials Project or the Crystallography Open Database and relaxing it with the learned potential PET-OMat"}, "ground_state": {"method": "r²SCAN", "program": "dft", "energy_above_hull_meV_per_atom": 50, "magnetic_order": "none"}, "notes_on_the_results": {"notes": ["The free electrons' plasma energy is 4.43 eV (4.6 across c and 4.0 along c). The plasmon is given for light polarised across c, where the crystal conducts best. That polarisation's ε₁ first rises through zero at 1.71 eV, but with an ε₂ of 10 that is too damped to count as a plasmon. The lowest zero that is sharp, or has little loss, is the plasmon at 17.05 eV.", "Up to 8 eV, the mean ε₂ of the transitions between bands has a local peak of 9.1 at 3.4 eV. For light polarised across c, the ε₂ of the transitions between bands is already over 1 at 0.3 eV, the lowest energy that is looked at, so no onset is given. A clear window, in which it stays under 1 just above the plasmon, is looked for only where the plasmon lies under 5 eV.", "At 633 nm, by axis, ε is 1.3 + 10i across c and −2.3 + 15i along c. Depending on the polarisation, it reflects 40% across c and 52% along c, a contrast of 12 points.", "The absorption of a small sphere of it in water has no strong, clear peak between 0.5 and 5 eV, but rises to 56 μm² per μm³ by 5 eV. The sphere's plasmon needs ε₁ near −3.5 and a small ε₂.", "From 1.71 eV to 4.48 eV, ε₁ is negative for one polarisation and positive for another, and that is the widest of several such stretches. But to count as hyperbolic it has to be larger in size than ε₂ in both, and no such range is 0.05 eV wide. Within that stretch it comes nearest at 2.82 eV, where ε is 4.1 + 6.3i across c and −5.4 + 8.3i along c."]}, "run_times": {"this_property": ["r²SCAN single point with independent-particle optics (13 atoms, 256 k-points, 128-point k-mesh for the optics, 196 bands, k·p interpolation between the k-points): 2.4 min on 4 vCPUs (AMD EPYC)."]}}